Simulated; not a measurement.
{"series": "The ions of Nb(O)X2, in the gas", "what_changes": "the ligand X", "about": "These values are gathered from the members' own records, and the series may have further members that aren't given here. A pair of members is compared in the methods that have both. The methods disagree on it if two put it in opposite orders, each by more than any stated margin, and it's otherwise too close to tell if one is within that margin. Signs are counted likewise. A percentage is null where the mean size is within the margin. Agreement between methods doesn't show that they're right.", "quantities": [{"quantity": "the vertical ionisation energy, in eV", "methods_and_checks": ["Single points in PySCF, in a triple-zeta basis with diffuse functions (quadruple zeta for CCSD(T)), on ωB97X-D3(BJ) structures, with a shared spin–orbit shift and, unless the value is vertical, zero-point energy. A member may never have been made. The check that follows covers only the members that are marked as within it. On 24 measured vertical ionisation energies of transition metals' compounds (d⁰ and d¹⁰ halides and oxides, metallocenes and two carbonyls), ωB97M-V is off by a mean of 0.22 eV (2.3%), which passes the limit of 5% that was set beforehand, as do its trends."], "members": [{"member": "Nb(O)H2 (X = H)", "ωB97M-V": 8.41, "PBE0-D3(BJ)": 8.44, "r²SCAN-D4": 8.41, "B2GP-PLYP-D3(BJ)": 8.26, "CCSD(T)": 8.28}, {"member": "Nb(O)Me2 (X = Me)", "ωB97M-V": 7.61, "PBE0-D3(BJ)": 7.59, "r²SCAN-D4": 7.52, "B2GP-PLYP-D3(BJ)": 7.47, "CCSD(T)": 7.55}, {"member": "NbOF2 (X = F)", "ωB97M-V": 9.18, "PBE0-D3(BJ)": 9.22, "r²SCAN-D4": 9.09, "B2GP-PLYP-D3(BJ)": 9.04, "CCSD(T)": 9.12}, {"member": "NbOCl2 (X = Cl)", "ωB97M-V": 9.09, "PBE0-D3(BJ)": 9.05, "r²SCAN-D4": 8.92, "B2GP-PLYP-D3(BJ)": 8.89, "CCSD(T)": 9.01}, {"member": "NbOBr2 (X = Br)", "ωB97M-V": 8.94, "PBE0-D3(BJ)": 8.83, "r²SCAN-D4": 8.71, "B2GP-PLYP-D3(BJ)": 8.65, "CCSD(T)": 8.8}, {"member": "NbO(NH2)2 (X = NH2, amido)", "ωB97M-V": 7.32, "PBE0-D3(BJ)": 7.31, "r²SCAN-D4": 7.24, "B2GP-PLYP-D3(BJ)": 7.17, "CCSD(T)": 7.29}, {"member": "NbO(OH)2 (X = OH, hydroxo)", "ωB97M-V": 7.99, "PBE0-D3(BJ)": 7.99, "r²SCAN-D4": 7.88, "B2GP-PLYP-D3(BJ)": 7.82, "CCSD(T)": 7.94}, {"member": "NbO(OMe)2 (X = OMe, methoxo)", "ωB97M-V": 7.47, "PBE0-D3(BJ)": 7.42, "r²SCAN-D4": 7.31, "B2GP-PLYP-D3(BJ)": 7.24, "CCSD(T)": 7.38}], "agreement": {"margin": 0.05, "all methods": {"on_each_member's_sign": {"agree": 8, "disagree": 0}, "on_each_pair's_order": {"agree": 28, "disagree": 0}}, "PBE0-D3(BJ) against ωB97M-V": {"on_each_member's_sign": {"agree": 8, "disagree": 0}, "on_each_pair's_order": {"agree": 28, "disagree": 0}, "mean_difference": -0.02, "mean_absolute_difference_as_percent_of_the_mean_size": 0.5, "mean_absolute_difference_in_changes_between_members_as_percent_of_their_mean_size": 6.2}, "r²SCAN-D4 against ωB97M-V": {"on_each_member's_sign": {"agree": 8, "disagree": 0}, "on_each_pair's_order": {"agree": 28, "disagree": 0}, "mean_difference": -0.116, "mean_absolute_difference_as_percent_of_the_mean_size": 1.4, "mean_absolute_difference_in_changes_between_members_as_percent_of_their_mean_size": 9.0}, "B2GP-PLYP-D3(BJ) against ωB97M-V": {"on_each_member's_sign": {"agree": 8, "disagree": 0}, "on_each_pair's_order": {"agree": 28, "disagree": 0}, "mean_difference": -0.184, "mean_absolute_difference_as_percent_of_the_mean_size": 2.2, "mean_absolute_difference_in_changes_between_members_as_percent_of_their_mean_size": 6.5}, "CCSD(T) against ωB97M-V": {"on_each_member's_sign": {"agree": 8, "disagree": 0}, "on_each_pair's_order": {"agree": 28, "disagree": 0}, "mean_difference": -0.08, "mean_absolute_difference_as_percent_of_the_mean_size": 1.0, "mean_absolute_difference_in_changes_between_members_as_percent_of_their_mean_size": 5.0}}}, {"quantity": "the adiabatic ionisation energy, in eV", "methods_and_checks": ["Single points in PySCF, in a triple-zeta basis with diffuse functions (quadruple zeta for CCSD(T)), on ωB97X-D3(BJ) structures, with a shared spin–orbit shift and, unless the value is vertical, zero-point energy. A member may never have been made. Each ion has the lowest form that any start reached. Other isomers weren't searched for, and may lie lower. The check that follows covers only the members that are marked as within it. On 23 measured adiabatic ionisation energies of transition metals' compounds (small oxides, carbonyls, Cp compounds and three monofluorides), ωB97M-V is off by a mean of 0.22 eV (2.9%), which passes the limit of 5% that was set beforehand, as do its trends."], "members": [{"member": "Nb(O)H2 (X = H)", "note": "Nb(O)H2⁺ has 1 new H–H contact at a bonding distance (0.78 Å). So this value isn't comparable with an intact ion's. The singlet of Nb(O)H2⁺ lies too close to its triplet to be sure of its spin.", "ωB97M-V": 7.85, "PBE0-D3(BJ)": 7.86, "r²SCAN-D4": 8.01, "B2GP-PLYP-D3(BJ)": 7.81, "CCSD(T)": 7.9}, {"member": "Nb(O)Me2 (X = Me)", "ωB97M-V": 7.37, "PBE0-D3(BJ)": 7.33, "r²SCAN-D4": 7.29, "B2GP-PLYP-D3(BJ)": 7.24, "CCSD(T)": 7.33}, {"member": "NbOF2 (X = F)", "ωB97M-V": 8.83, "PBE0-D3(BJ)": 8.82, "r²SCAN-D4": 8.72, "B2GP-PLYP-D3(BJ)": 8.74, "CCSD(T)": 8.82}, {"member": "NbOCl2 (X = Cl)", "ωB97M-V": 8.73, "PBE0-D3(BJ)": 8.63, "r²SCAN-D4": 8.53, "B2GP-PLYP-D3(BJ)": 8.54, "CCSD(T)": 8.66}, {"member": "NbOBr2 (X = Br)", "ωB97M-V": 8.59, "PBE0-D3(BJ)": 8.44, "r²SCAN-D4": 8.35, "B2GP-PLYP-D3(BJ)": 8.31, "CCSD(T)": 8.48}, {"member": "NbO(NH2)2 (X = NH2, amido)", "ωB97M-V": 7.04, "PBE0-D3(BJ)": 6.99, "r²SCAN-D4": 6.95, "B2GP-PLYP-D3(BJ)": 6.9, "CCSD(T)": 7.01}, {"member": "NbO(OH)2 (X = OH, hydroxo)", "ωB97M-V": 7.66, "PBE0-D3(BJ)": 7.62, "r²SCAN-D4": 7.55, "B2GP-PLYP-D3(BJ)": 7.55, "CCSD(T)": 7.65}, {"member": "NbO(OMe)2 (X = OMe, methoxo)", "ωB97M-V": 7.16, "PBE0-D3(BJ)": 7.09, "r²SCAN-D4": 7.0, "B2GP-PLYP-D3(BJ)": 6.96, "CCSD(T)": 7.09}], "agreement": {"margin": 0.05, "all methods": {"on_each_member's_sign": {"agree": 8, "disagree": 0}, "on_each_pair's_order": {"agree": 27, "disagree": 0, "too_close_to_tell": 1}}, "PBE0-D3(BJ) against ωB97M-V": {"on_each_member's_sign": {"agree": 8, "disagree": 0}, "on_each_pair's_order": {"agree": 28, "disagree": 0}, "mean_difference": -0.0562, "mean_absolute_difference_as_percent_of_the_mean_size": 0.7, "mean_absolute_difference_in_changes_between_members_as_percent_of_their_mean_size": 6.9}, "r²SCAN-D4 against ωB97M-V": {"on_each_member's_sign": {"agree": 8, "disagree": 0}, "on_each_pair's_order": {"agree": 27, "disagree": 0, "too_close_to_tell": 1}, "mean_difference": -0.104, "mean_absolute_difference_as_percent_of_the_mean_size": 1.8, "mean_absolute_difference_in_changes_between_members_as_percent_of_their_mean_size": 14.9}, "B2GP-PLYP-D3(BJ) against ωB97M-V": {"on_each_member's_sign": {"agree": 8, "disagree": 0}, "on_each_pair's_order": {"agree": 28, "disagree": 0}, "mean_difference": -0.148, "mean_absolute_difference_as_percent_of_the_mean_size": 1.9, "mean_absolute_difference_in_changes_between_members_as_percent_of_their_mean_size": 10.2}, "CCSD(T) against ωB97M-V": {"on_each_member's_sign": {"agree": 8, "disagree": 0}, "on_each_pair's_order": {"agree": 28, "disagree": 0}, "mean_difference": -0.0362, "mean_absolute_difference_as_percent_of_the_mean_size": 0.6, "mean_absolute_difference_in_changes_between_members_as_percent_of_their_mean_size": 6.6}}}, {"quantity": "the adiabatic electron affinity, in eV", "methods_and_checks": ["Single points in PySCF, in a triple-zeta basis with diffuse functions (quadruple zeta for CCSD(T)), on ωB97X-D3(BJ) structures, with a shared spin–orbit shift and, unless the value is vertical, zero-point energy. A member may never have been made. Each ion has the lowest form that any start reached. Other isomers weren't searched for, and may lie lower. The check that follows covers only the members that are marked as within it. On 36 measured adiabatic electron affinities of transition metals' compounds (mostly oxides and carbonyls, with only two halides), ωB97M-V is off by a mean of 0.20 eV (9.8%), which passes the limit of 12% that was set beforehand, as do its trends."], "members": [{"member": "Nb(O)H2 (X = H)", "ωB97M-V": 1.53, "PBE0-D3(BJ)": 1.5, "r²SCAN-D4": 1.45, "B2GP-PLYP-D3(BJ)": 1.38, "CCSD(T)": 1.49}, {"member": "Nb(O)Me2 (X = Me)", "note": "The methods disagree on the spin of Nb(O)Me2⁻: the singlet is lower in B2GP-PLYP-D3(BJ), by up to 0.05 eV. The relaxed Nb(O)Me2⁻ is taken as the triplet in every method.", "ωB97M-V": 1.04, "PBE0-D3(BJ)": 0.99, "r²SCAN-D4": 0.9, "B2GP-PLYP-D3(BJ)": 0.91, "CCSD(T)": 1.03}, {"member": "NbOF2 (X = F)", "ωB97M-V": 1.59, "PBE0-D3(BJ)": 1.43, "r²SCAN-D4": 1.35, "B2GP-PLYP-D3(BJ)": 1.54, "CCSD(T)": 1.65}, {"member": "NbOCl2 (X = Cl)", "note": "The singlet of NbOCl2⁻ lies too close to its triplet to be sure of its spin.", "ωB97M-V": 2.16, "PBE0-D3(BJ)": 2.12, "r²SCAN-D4": 2.02, "B2GP-PLYP-D3(BJ)": 2.01, "CCSD(T)": 2.07}, {"member": "NbOBr2 (X = Br)", "ωB97M-V": 2.34, "PBE0-D3(BJ)": 2.27, "r²SCAN-D4": 2.16, "B2GP-PLYP-D3(BJ)": 2.15, "CCSD(T)": 2.24}, {"member": "NbO(NH2)2 (X = NH2, amido)", "ωB97M-V": 0.63, "PBE0-D3(BJ)": 0.49, "r²SCAN-D4": 0.45, "B2GP-PLYP-D3(BJ)": 0.64, "CCSD(T)": 0.75}, {"member": "NbO(OH)2 (X = OH, hydroxo)", "ωB97M-V": 0.96, "PBE0-D3(BJ)": 0.83, "r²SCAN-D4": 0.78, "B2GP-PLYP-D3(BJ)": 0.94, "CCSD(T)": 1.06}, {"member": "NbO(OMe)2 (X = OMe, methoxo)", "ωB97M-V": 0.88, "PBE0-D3(BJ)": 0.73, "r²SCAN-D4": 0.68, "B2GP-PLYP-D3(BJ)": 0.82, "CCSD(T)": 0.94}], "agreement": {"margin": 0.05, "all methods": {"on_each_member's_sign": {"agree": 8, "disagree": 0}, "on_each_pair's_order": {"agree": 26, "disagree": 1, "too_close_to_tell": 1}}, "PBE0-D3(BJ) against ωB97M-V": {"on_each_member's_sign": {"agree": 8, "disagree": 0}, "on_each_pair's_order": {"agree": 27, "disagree": 1}, "mean_difference": -0.0963, "mean_absolute_difference_as_percent_of_the_mean_size": 6.9, "mean_absolute_difference_in_changes_between_members_as_percent_of_their_mean_size": 8.6}, "r²SCAN-D4 against ωB97M-V": {"on_each_member's_sign": {"agree": 8, "disagree": 0}, "on_each_pair's_order": {"agree": 27, "disagree": 1}, "mean_difference": -0.167, "mean_absolute_difference_as_percent_of_the_mean_size": 12.0, "mean_absolute_difference_in_changes_between_members_as_percent_of_their_mean_size": 7.4}, "B2GP-PLYP-D3(BJ) against ωB97M-V": {"on_each_member's_sign": {"agree": 8, "disagree": 0}, "on_each_pair's_order": {"agree": 27, "disagree": 0, "too_close_to_tell": 1}, "mean_difference": -0.0925, "mean_absolute_difference_as_percent_of_the_mean_size": 6.8, "mean_absolute_difference_in_changes_between_members_as_percent_of_their_mean_size": 11.7}, "CCSD(T) against ωB97M-V": {"on_each_member's_sign": {"agree": 8, "disagree": 0}, "on_each_pair's_order": {"agree": 27, "disagree": 0, "too_close_to_tell": 1}, "mean_difference": 0.0125, "mean_absolute_difference_as_percent_of_the_mean_size": 5.2, "mean_absolute_difference_in_changes_between_members_as_percent_of_their_mean_size": 13.8}}}, {"quantity": "the peak of the total cross section for ionisation by electrons, in Å²", "methods_and_checks": ["The binary-encounter-Bethe (BEB) model, on PySCF's Hartree–Fock orbitals with its threshold moved to DFT's ionisation energy, or on G₀W₀'s levels from ωB97X-D3(BJ). Both have core potentials beyond Ne. On 1 measured peak cross section of a transition metal's compound, BEB on Hartree–Fock's levels is off by 0.30 Å² (2.0%), but that is too few to judge."], "members": [{"member": "Nb(O)H2 (X = H)", "BEB on Hartree–Fock's levels": 6.97, "BEB on G₀W₀'s levels": 7.81}, {"member": "Nb(O)Me2 (X = Me)", "BEB on Hartree–Fock's levels": 12.0, "BEB on G₀W₀'s levels": 13.7}, {"member": "NbOF2 (X = F)", "BEB on Hartree–Fock's levels": 6.9, "BEB on G₀W₀'s levels": 8.21}, {"member": "NbOCl2 (X = Cl)", "BEB on Hartree–Fock's levels": 11.0, "BEB on G₀W₀'s levels": 12.5}, {"member": "NbOBr2 (X = Br)", "BEB on Hartree–Fock's levels": 12.6, "BEB on G₀W₀'s levels": 14.2}, {"member": "NbO(NH2)2 (X = NH2, amido)", "BEB on Hartree–Fock's levels": 10.9, "BEB on G₀W₀'s levels": 12.6}, {"member": "NbO(OH)2 (X = OH, hydroxo)", "BEB on Hartree–Fock's levels": 8.95, "BEB on G₀W₀'s levels": 10.6}, {"member": "NbO(OMe)2 (X = OMe, methoxo)", "BEB on Hartree–Fock's levels": 13.9, "BEB on G₀W₀'s levels": 16.2}], "agreement": {"BEB on G₀W₀'s levels against BEB on Hartree–Fock's levels": {"on_each_member's_sign": {"agree": 8, "disagree": 0}, "on_each_pair's_order": {"agree": 26, "disagree": 2}, "mean_difference": 1.57, "mean_absolute_difference_as_percent_of_the_mean_size": 15.1, "mean_absolute_difference_in_changes_between_members_as_percent_of_their_mean_size": 14.8}}}, {"quantity": "the mean static electronic polarisability, in Å³", "methods_and_checks": ["ωB97M-V without its VV10 term, in PySCF, with all electrons in x2c-TZVPPall and diffuse functions. The polarisability is the electronic part alone, from the dipole in small static fields. The check that follows covers only the members that are marked as within it. On 16 measured polarisabilities (of hydrides, halides, three metallocenes and OsO4), ωB97M-V is off by a mean of 0.31 Å³ (3.6%), which passes the limit of 6% that was set beforehand, as do its trends."], "members": [{"member": "Nb(O)H2 (X = H)", "ωB97M-V": 7.95}, {"member": "Nb(O)Me2 (X = Me)", "ωB97M-V": 11.7}, {"member": "NbOF2 (X = F)", "ωB97M-V": 6.25}, {"member": "NbOCl2 (X = Cl)", "ωB97M-V": 10.4}, {"member": "NbOBr2 (X = Br)", "ωB97M-V": 12.8}, {"member": "NbO(NH2)2 (X = NH2, amido)", "ωB97M-V": 9.93}, {"member": "NbO(OH)2 (X = OH, hydroxo)", "ωB97M-V": 7.99}, {"member": "NbO(OMe)2 (X = OMe, methoxo)", "ωB97M-V": 12.4}]}]}